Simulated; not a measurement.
{"formula": "ZrPd2Au6", "space_group": "C2/m", "property": "Bader charges", "method": {"name": "r²SCAN, with Bader's analysis of the density", "program": "our DFT code", "known_error": "In our tests on over 100 crystals, our DFT code's and VASP's mean charges of an element differed by 0.01 e in the median, and by about 0.3 e at most, in perchlorates, where our DFT code's match a calculation with all the electrons."}, "notes": ["Sites are numbered by element in the order of the structure's list, and are given only where an element's atoms differ by 0.05 e or more.", "A Bader charge is not an oxidation state: in a salt it's usually smaller, and in an alloy it also counts how the atoms share the space.", "Our own script averages the atoms' charges, and gives any maximum of the density on a bond between two like atoms of a non-metal or metalloid to those atoms.", "Electrons between the atoms, as in an electride, count as an atom's unless the density has a maximum there.", "The values leave out spin–orbit coupling."], "structure": {"cell": {"a": 12.476, "b": 4.008, "c": 6.553, "beta": 108.71}, "sites": [["Zr", "2a", 0, 0, 0], ["Pd", "4i", 0.4496, 0, 0.6774], ["Au", "4i", 0.109, 0, 0.6682], ["Au", "4i", 0.2212, 0, 0.3369], ["Au", "4i", 0.3345, 0, 0.992]], "relaxed_in": "r²SCAN", "starting_structure": "a calculated one from the Alexandria database"}, "values": {"mean_charges_e": {"Zr": 1.9, "Pd": -0.18, "Au": -0.26}, "charges_of_unlike_sites_e": {"Au1": -0.22, "Au2": -0.21, "Au3": -0.33}, "mean_basin_volumes_Å3": {"Zr": 12.3, "Pd": 16.4, "Au": 18.3}}, "ground_state": {"method": "r²SCAN", "program": "our DFT code", "energy_above_hull_meV_per_atom": 12, "magnetic_order": "none"}, "run_times": {"this_property": ["Our DFT code, r²SCAN single point with Bader charges (9 atoms, 576 k-points): 15 s on 16 vCPUs (AMD EPYC)."]}}